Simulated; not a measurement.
{"series": "the O 1s line of O that is bonded to two Zr and one W at an interface, from that of the orthorhombic Hf₀.₅Zr₀.₅O₂ there, by the stack", "what_changes": "the stack, and the atom's own place and strain", "about": "These values are gathered from the members' own records, and the series may have further members that aren't given here. A pair of members is compared in the methods that have both. The methods disagree on it if two put it in opposite orders, each by more than any stated margin, and it's otherwise too close to tell if one is within that margin. Signs are counted likewise. A percentage is null where the mean size is within the margin. Agreement between methods doesn't show that they're right.", "quantities": [{"quantity": "its shift, in eV", "methods_and_checks": ["XPS binding energies by ΔSCF in VASP 6.6.1, with plane waves to 420 eV and PAW potentials, in the meta-GGA r²SCAN, the meta-GGA LAK and the GGA PBEsol, each self-consistent. A binding energy is the total energy with one core electron taken from one atom, less the ground state's, with the atoms held. The valence electrons relax about the hole. The hole is spherical and has no spin, and the other core electrons are frozen, so there are no multiplets, spin–orbit splittings, satellites or widths. The structures were relaxed beforehand in our DFT code's r²SCAN. The runs have the one k-point (¼, ¼, 0), 0.2 eV of Gaussian smearing and no spin. The electron goes to the Fermi level, so the cell stays neutral. The hole's periodic images are removed by this study's own model of a Gaussian charge between grounded plates, with the oxide's calculated optical permittivity. The metal's electrons screen the hole, partly on its own atom, whose gain is counted in the bands within about 1 eV of the Fermi level. Holes are made only in the metal and within about 5.5 Å of it, since in so small a cell a further one and its images can pull the oxide's conduction band down to the Fermi level. Each binding energy is calculated as a difference from the same line in a gas, and put on an absolute scale by the measured O 1s at 539.9 eV in H₂O (as given in Huang, J. Chem. Theory Comput., 20, 7990, 2024). A shift uses no measured value. Against measurements, this study's HSE06 values (r²SCAN's at metals) were off on average by 0.32 eV (28.4%) in 55 shifts of atoms at interfaces or defects (with the right sign in 50 of the 51 of 0.3 eV or more), 0.33 eV (12.1%) in 16 shifts between layers (with the right sign in 16 of the 16 of 0.3 eV or more) and 0.42 eV (42% of a typical shift of 1 eV) in 38 lines counted from another element's or from a metal's Fermi level. Our marks are 25% with nine right signs in ten for each of the first two groups, and 0.5 eV for the third. By those, the first misses. Without GeO₂'s values, whose miss led us to change Ge's PAW file, the first group was 0.29 eV (26.6%) off, and the first misses. 49 more measured values have no calculated one. A measured peak's assignment to a bonding is itself often inferred, and some were measured on another shell, as Ga's and Ge's 3d. Of the shifts in the first two groups, O's 12 were 0.50 eV (32.1%) off. As a test of the frozen core, HSE06's shifts between gas molecules were set against all-electron ΔSCF in PySCF: O 1s was, on average over 15 shifts, 0.02 eV (1%) off. Each value is one atom's, in one small model, and atoms of one bonding differ by a few tenths of an eV in a glass. The core is frozen but for the hole."], "members": [{"member": "O231 in a stack of orthorhombic Hf₀.₅Zr₀.₅O₂ between W(001) electrodes, 1.9 Å into the orthorhombic Hf₀.₅Zr₀.₅O₂ from the electrode's outer plane at interface 2", "note": "At interface 2 the electrode has drawn O outwards, so that the oxide's outer layers there are rebuilt and have O vacancies of their own. At a gate the oxide's mean line has the screening of up to three holes, which the metal screens unevenly, so it's uncertain by a few tenths of an eV.", "r²SCAN": -0.43, "LAK": -0.45, "PBEsol": -0.33}, {"member": "O264 in a stack of orthorhombic Hf₀.₅Zr₀.₅O₂ between W(001) electrodes with 6.0 more O per nm², 2.0 Å into the orthorhombic Hf₀.₅Zr₀.₅O₂ from the electrode's outer plane at interface 1", "note": "At a gate the oxide's mean line has the screening of up to three holes, which the metal screens unevenly, so it's uncertain by a few tenths of an eV.", "r²SCAN": -0.53, "LAK": -0.5, "PBEsol": -0.52}, {"member": "O82 in a stack of orthorhombic Hf₀.₅Zr₀.₅O₂ between W(001) electrodes with 6.0 more O per nm², 1.7 Å into the orthorhombic Hf₀.₅Zr₀.₅O₂ from the electrode's outer plane at interface 1", "note": "At a gate the oxide's mean line has the screening of up to three holes, which the metal screens unevenly, so it's uncertain by a few tenths of an eV.", "r²SCAN": -0.35, "LAK": -0.36, "PBEsol": -0.29}], "agreement": {"margin": 0.1, "all methods": {"on_each_member's_sign": {"agree": 3, "disagree": 0}, "on_each_pair's_order": {"agree": 1, "disagree": 0, "too_close_to_tell": 2}}, "LAK against r²SCAN": {"on_each_member's_sign": {"agree": 3, "disagree": 0}, "on_each_pair's_order": {"agree": 1, "disagree": 0, "too_close_to_tell": 2}, "mean_difference": 0.0, "mean_absolute_difference_as_percent_of_the_mean_size": 4.6, "mean_absolute_difference_in_changes_between_members_as_percent_of_their_mean_size": 27.8}, "PBEsol against r²SCAN": {"on_each_member's_sign": {"agree": 3, "disagree": 0}, "on_each_pair's_order": {"agree": 1, "disagree": 0, "too_close_to_tell": 2}, "mean_difference": 0.0567, "mean_absolute_difference_as_percent_of_the_mean_size": 13.0, "mean_absolute_difference_in_changes_between_members_as_percent_of_their_mean_size": 50.0}}}]}